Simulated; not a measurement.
{"formula": "RuSi", "space_group": "P2_13", "property": "elastic stiffness", "method": {"name": "r²SCAN, from the stresses under strains of about 1% with the atoms relaxed, at 0 K", "program": "dft", "known_error": "In our tests of r²SCAN on semiconductors and insulators without moments, the bulk modulus was typically 6% from the measured one (167 crystals), and the shear modulus 4%, mostly too high (57)."}, "notes": ["The constants are the independent ones, in Voigt's notation.", "The first three moduli are a polycrystal's, as Hill's means of Reuss's and Voigt's bounds, and they give the sound speeds and the Debye temperature. The hydrostatic bulk modulus is a single crystal's, in the limit of zero pressure. The minimum conductivity is Cahill's estimate of what vibrations alone would carry in the same solid fully disordered, at high temperature, and isn't the crystal's.", "An elastically stable crystal can still have unstable vibrations.", "The remaining notes are on the crystal's structure and ground state.", "In an intermetallic compound, boride, carbide or silicide of a transition metal, the gap in r²SCAN can be too wide as well as too narrow."], "values": {"bulk_modulus_GPa": 223, "shear_modulus_GPa": 114, "young_modulus_GPa": 292, "poisson_ratio": 0.28, "elastically_stable": true, "elastic_constants_GPa": {"C11": 325, "C12": 172, "C44": 149}, "density_g_per_cm3": 8.24, "hydrostatic_bulk_modulus_GPa": 223, "bulk_modulus_bounds_GPa": [223, 223], "shear_modulus_bounds_GPa": [108, 120], "universal_anisotropy_index": 0.55, "bulk_over_shear_modulus": 1.96, "young_moduli_along_x_y_z_GPa": [206, 206, 206], "linear_compressibilities_along_x_y_z_per_TPa": [1.5, 1.5, 1.5], "longitudinal_sound_speed_km_per_s": 6.74, "transverse_sound_speed_km_per_s": 3.72, "mean_sound_speed_km_per_s": 4.14, "debye_temperature_K": 524, "minimum_lattice_thermal_conductivity_W_per_m_K": 1.4}, "measured": ["Measured: density 8.25 g/cm³ (FeSi type).", "Measured: density 8.3 g/cm³ (cubic, T^4)."], "structure": {"cell": {"a": 4.705}, "sites": [["Ru", "4a", 0.1205, 0.1205, 0.1205], ["Si", "4a", 0.4123, 0.4123, 0.4123]], "relaxed_in": "r²SCAN", "starting_structure": "a calculated one from the Materials Project"}, "ground_state": {"method": "r²SCAN", "program": "dft", "energy_above_hull_meV_per_atom": 0, "magnetic_order": "none"}, "run_times": {"this_property": ["r²SCAN relaxation in a fixed cell for the elastic constants, 2 runs (8 atoms, 15×15×15 k-mesh, 4 steps): 4.0 to 4.6 min each on 16 vCPUs."]}}